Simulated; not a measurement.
{"formula": "ScMnC", "space_group": "C2/m", "property": "altermagnetism and spin splitting", "method": {"name": "r²SCAN", "program": "dft", "known_error": "Its classing of a given order agreed with a second analysis for all 137 antiferromagnets in our tests, so it is as sure as the calculated order and structure."}, "notes": ["In the calculated order, spins are opposed in all of the Mn–Mn pairs at 2.49 Å and in none at 2.78 Å. The real crystal's pattern can be another.", "The remaining notes are on the crystal's structure and ground state.", "r²SCAN can give a metal moments that are too large, or that the real one lacks, and can choose the wrong order."], "values": {"is_altermagnet": false, "largest_spin_moment_within_a_sphere_μB": 2.17}, "structure": {"cell": {"a": 8.913, "b": 3.095, "c": 6.113, "beta": 121.81}, "sites": [["Sc", "4i", 0.0751, 0, 0.3546], ["Mn", "4i", 0.3227, 0, 0.9236], ["C", "4i", 0.3177, 0, 0.2749]], "relaxed_in": "r²SCAN", "starting_structure": "a calculated one from the Alexandria database"}, "ground_state": {"method": "r²SCAN", "program": "dft", "energy_above_hull_meV_per_atom": 137, "magnetic_order": "antiferromagnetic"}, "notes_on_the_results": {"notes": ["It isn't an altermagnet, since a translation takes one spin's atoms to the other's, which makes the two spins' bands the same at every k-point. None of the orders that were searched is one."]}}